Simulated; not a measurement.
{"material": "amorphous SiO₂/largely crystalline HfO₂ with an oxide layer of 75% Ba and 25% Ca", "family": "dipole layers between amorphous silica and largely crystalline hafnia", "design": {"dopant": "Ca", "codopant": "Ba", "share": 75}, "added_cations_1e14_per_cm2": {"Ba": 5.44, "Ca": 1.81}, "method": "Learned potentials made this structure. NEP89 quenched the two films, and PET-MAD relaxed them, and then, with every mass set to 25 u, melted the middle of the stack at 5000 K, held it at 3200 K for 4.5 ps, cooled it to 1400 K in 9 ps and then to 100 K, and relaxed it. r²SCAN at 500 eV (PAW, Γ point, dipole correction) then relaxed it for up to 12 steps, towards 0.12 eV/Å. Atoms tagged 0 stayed where the potentials put them, and those tagged 2 moved as one body. The undoped stacks' and crystalline oxides' values were calculated beforehand in the DFT code, with the same PAW files. A threshold shift is the vacuum step of a blank, which is the same stack with a layer of HfO₂, less this stack's.", "check_against_measurements": "This method missed its check: for six elements, differences between mean shifts were 0.32 V off, where 0.25 was allowed and predicting no change gives 0.44. That supports a large change's direction, and not its size. The other quantities are unchecked. No measured shift was compared for Ba. No measured shift was compared for Ca.", "limits": "There is no silicon channel, gate metal or fixed charge, and the layer was put at the interface by hand. The potentials have no explicit long-range electrostatics. PET-MAD's energies favour large dipoles more than r²SCAN's do, so it probably exaggerates differences between layers. The slab's free faces can set its gap. The melt's height is fixed by an assumed volume for each oxide, which the added thickness mostly repeats.", "note": "This is one small glass. Its step scatters from glass to glass by 0.6 to 1.2 V, depending on the layer, so only the mean of many is a prediction. A state's shares are as the DFT code divides it among the atoms, and another division would give other shares.", "zero_of_the_shifts": "The blank only adds HfO₂ to HfO₂, which should shift nothing, yet its vacuum step lies 0.26 ± 0.05 V from that of the stack with no layer, for an unknown cause. So the zero of these shifts is unsure by about that much, and those from the blank were mostly more negative than the measured ones.", "threshold_shift_of_all_cells_V": {"mean": -1.33, "standard_error": 0.085, "cells": 128, "mean_from_the_stack_with_no_layer": -1.065}, "r2SCAN": {"vacuum_step_hafnia_less_silica_eV": -0.783, "slab_gap_eV": 3.974, "highest_filled_state_shares": {"Si": 0.0, "O": 0.95, "Hf": 0.05, "Ba": 0.0, "Ca": 0.0}, "lowest_empty_state_shares": {"Si": 0.06, "O": 0.62, "Hf": 0.03, "Ba": 0.25, "Ca": 0.03}, "threshold_shift_V": -0.613, "largest_force_left_eV_per_angstrom": 0.113, "dopants": {"Ba": {"effective_coordination_number": 5.15, "oxygen_bond_angstrom": 2.658, "share_of_its_oxygens_on_Si": 0.42, "share_of_its_oxygens_on_Hf": 0.62}, "Ca": {"effective_coordination_number": 4.81, "oxygen_bond_angstrom": 2.321, "share_of_its_oxygens_on_Si": 0.2, "share_of_its_oxygens_on_Hf": 0.9}}, "Si_O_Si_bridges": 44, "oxygens_on_one_Si": 8, "O_O_bonds": 0}, "structure_from_the_learned_potentials": {"cell_angstrom": [10.5, 10.5, 29.0], "elements": "Si O O Si O O O O O O O O O O Si O O O O Si O Si O Si O O O Si O O Si O Si Si O O O O O Si O O Si Si Si Si Si O O O O O O Si Si O O O Si Si Si Si O O O O O O Si Si O O O O Hf O O Hf Hf O O Hf O O O O O Hf Hf O O Hf Hf O O Hf O O O O O Hf O O O Hf Hf Hf O O Hf O O O Hf O O O O O O O O Hf O Hf Hf Hf Hf O O O O O O O O Hf Hf Hf Hf O O O Ba O O Ca O Ba O O O Ba Ba Ba O Ba O Ca", "tags": "1001111100110100100000001010110110011001000101000001100100111100111110012212212222211111122211212111212122211212122211221122112121112212122211111111111111111111", "positions_angstrom": [[5.554, 5.424, 9.798], [6.033, 1.217, 6.128], [3.886, 8.082, 8.444], [0.221, 2.068, 15.326], [0.94, 1.514, 11.676], [0.546, 6.883, 11.671], [10.061, 0.496, 9.696], [6.762, 4.361, 10.284], [4.447, 2.524, 7.855], [1.002, 2.716, 5.091], [3.288, 2.856, 12.16], [8.17, 2.764, 11.83], [8.086, 0.843, 7.814], [1.459, 8.0, 9.559], [3.244, 1.565, 8.384], [6.092, 9.52, 7.66], [1.787, 2.622, 15.25], [9.304, 9.105, 7.863], [6.905, 5.936, 5.857], [1.547, 9.244, 5.695], [5.449, 5.414, 8.107], [9.769, 4.477, 8.324], [0.288, 3.91, 7.224], [2.596, 6.413, 5.818], [7.326, 1.697, 14.07], [10.462, 9.365, 5.416], [7.862, 9.719, 9.996], [6.982, 0.121, 6.83], [0.516, 0.521, 15.761], [4.148, 4.828, 10.52], [2.14, 1.703, 5.706], [9.263, 5.024, 11.41], [3.189, 4.506, 11.815], [4.805, 9.402, 8.631], [7.857, 9.764, 5.762], [9.004, 3.441, 9.317], [1.589, 4.569, 11.394], [8.753, 5.523, 7.634], [1.642, 5.239, 5.22], [2.502, 1.694, 11.35], [5.622, 3.816, 5.956], [9.032, 7.354, 5.799], [8.516, 5.862, 6.07], [8.582, 1.812, 13.092], [4.952, 2.414, 6.304], [10.359, 0.362, 11.276], [9.152, 8.893, 6.228], [4.192, 6.049, 5.799], [2.104, 0.169, 5.154], [2.278, 7.878, 5.113], [9.487, 4.816, 5.209], [2.713, 1.992, 9.808], [0.534, 9.421, 11.644], [5.515, 5.344, 6.471], [2.284, 7.912, 8.195], [4.98, 9.54, 10.25], [2.138, 6.531, 7.373], [2.01, 1.713, 7.342], [8.802, 10.292, 8.876], [1.397, 8.156, 11.139], [0.295, 5.425, 10.94], [8.246, 3.906, 10.696], [3.814, 0.082, 8.222], [1.738, 9.137, 7.299], [0.208, 5.39, 9.336], [9.122, 0.445, 12.339], [5.923, 6.806, 10.477], [3.283, 0.349, 11.805], [4.108, 9.437, 11.611], [0.465, 4.179, 5.634], [3.65, 2.209, 5.357], [5.109, 9.329, 12.837], [7.344, 10.098, 23.842], [2.097, 3.087, 23.86], [7.308, 8.354, 19.749], [2.097, 10.092, 23.848], [4.54, 6.584, 23.909], [4.862, 6.174, 17.721], [5.969, 3.087, 22.368], [9.784, 3.091, 23.906], [7.344, 3.094, 23.836], [0.724, 10.092, 22.376], [9.786, 6.594, 23.9], [1.264, 1.702, 18.084], [8.697, 3.121, 20.009], [6.232, 10.098, 20.116], [3.504, 3.141, 20.058], [4.913, 2.876, 18.561], [7.541, 4.889, 19.772], [2.096, 6.594, 23.858], [4.54, 3.082, 23.904], [0.726, 3.094, 22.385], [2.418, 4.91, 19.671], [9.182, 1.277, 18.376], [10.109, 4.842, 22.09], [2.689, 1.278, 16.603], [2.133, 8.34, 21.896], [1.11, 10.261, 20.112], [3.641, 4.38, 17.873], [3.712, 0.989, 18.519], [7.381, 8.342, 21.891], [10.264, 6.466, 18.366], [10.107, 8.343, 22.084], [0.99, 6.438, 20.147], [2.136, 4.844, 21.903], [8.639, 8.342, 23.473], [3.388, 1.335, 23.481], [7.598, 1.348, 19.797], [6.3, 6.568, 20.301], [7.382, 4.85, 21.887], [2.252, 1.529, 19.841], [4.54, 10.084, 23.906], [9.961, 2.991, 16.419], [9.786, 10.092, 23.899], [8.636, 1.342, 23.47], [7.38, 1.343, 21.884], [4.415, 2.302, 16.341], [7.154, 8.579, 15.092], [10.108, 1.345, 22.086], [4.853, 1.335, 22.084], [3.56, 6.646, 16.275], [6.402, 5.994, 16.064], [4.858, 4.838, 22.093], [3.388, 8.334, 23.482], [6.176, 2.991, 20.269], [7.717, 7.475, 16.503], [8.636, 4.842, 23.473], [10.016, 10.006, 18.718], [5.97, 10.088, 22.374], [0.936, 3.139, 20.193], [6.572, 1.747, 18.07], [6.128, 7.818, 17.986], [2.132, 1.347, 21.896], [4.856, 8.336, 22.091], [8.922, 4.765, 18.162], [7.346, 6.593, 23.852], [8.785, 9.963, 20.207], [0.727, 6.593, 22.381], [5.975, 6.588, 22.378], [3.392, 4.835, 23.486], [10.144, 3.12, 18.511], [9.643, 6.837, 16.41], [1.05, 4.845, 18.071], [3.615, 6.499, 19.314], [7.465, 3.59, 16.111], [3.508, 5.217, 13.201], [2.921, 8.286, 11.719], [2.366, 8.289, 19.704], [8.71, 6.756, 19.606], [1.161, 8.593, 15.476], [0.688, 8.363, 18.09], [9.875, 2.339, 13.948], [8.4, 8.928, 17.921], [4.855, 1.372, 13.812], [4.941, 7.053, 14.129], [7.492, 8.262, 11.726], [3.299, 10.137, 15.788], [5.742, 10.176, 16.936], [6.146, 4.598, 18.296], [2.451, 4.667, 16.019]]}, "structure_after_r2SCAN": {"cell_angstrom": [10.5, 10.5, 29.0], "elements": "Si O O Si O O O O O O O O O O Si O O O O Si O Si O Si O O O Si O O Si O Si Si O O O O O Si O O Si Si Si Si Si O O O O O O Si Si O O O Si Si Si Si O O O O O O Si Si O O O O Hf O O Hf Hf O O Hf O O O O O Hf Hf O O Hf Hf O O Hf O O O O O Hf O O O Hf Hf Hf O O Hf O O O Hf O O O O O O O O Hf O Hf Hf Hf Hf O O O O O O O O Hf Hf Hf Hf O O O Ba O O Ca O Ba O O O Ba Ba Ba O Ba O Ca", "tags": "1001111100110100100000001010110110011001000101000001100100111100111110012212212222211111122211212111212122211212122211221122112121112212122211111111111111111111", "positions_angstrom": [[5.554, 5.4, 9.808], [6.033, 1.217, 6.128], [3.886, 8.082, 8.444], [0.439, 2.041, 15.015], [0.97, 1.419, 11.664], [0.586, 6.79, 11.677], [10.132, 0.431, 9.646], [6.754, 4.313, 10.261], [4.447, 2.524, 7.855], [1.002, 2.716, 5.091], [3.323, 2.787, 12.097], [8.113, 2.654, 11.761], [8.086, 0.843, 7.814], [1.454, 7.944, 9.55], [3.244, 1.565, 8.384], [6.092, 9.52, 7.66], [1.995, 2.576, 14.853], [9.304, 9.105, 7.863], [6.905, 5.936, 5.857], [1.547, 9.244, 5.695], [5.449, 5.414, 8.107], [9.769, 4.477, 8.324], [0.288, 3.91, 7.224], [2.596, 6.413, 5.818], [7.472, 1.53, 14.04], [10.462, 9.365, 5.416], [7.854, 9.784, 9.988], [6.982, 0.121, 6.83], [0.704, 0.489, 15.442], [4.141, 4.787, 10.509], [2.14, 1.703, 5.706], [9.26, 4.92, 11.422], [3.159, 4.421, 11.772], [4.805, 9.402, 8.631], [7.857, 9.764, 5.762], [9.008, 3.411, 9.285], [1.566, 4.452, 11.347], [8.753, 5.523, 7.634], [1.642, 5.239, 5.22], [2.518, 1.617, 11.329], [5.622, 3.816, 5.956], [9.032, 7.354, 5.799], [8.516, 5.862, 6.07], [8.652, 1.71, 12.993], [4.952, 2.414, 6.304], [10.413, 0.272, 11.223], [9.152, 8.893, 6.228], [4.192, 6.049, 5.799], [2.104, 0.169, 5.154], [2.278, 7.878, 5.113], [9.487, 4.816, 5.209], [2.687, 1.968, 9.796], [0.564, 9.328, 11.618], [5.515, 5.344, 6.471], [2.284, 7.912, 8.195], [5.01, 9.501, 10.234], [2.138, 6.531, 7.373], [2.01, 1.713, 7.342], [8.812, 10.299, 8.866], [1.427, 8.062, 11.129], [0.281, 5.342, 10.949], [8.232, 3.834, 10.664], [3.814, 0.082, 8.222], [1.738, 9.137, 7.299], [0.18, 5.39, 9.346], [9.155, 0.342, 12.246], [5.917, 6.742, 10.572], [3.294, 0.263, 11.745], [4.14, 9.362, 11.586], [0.465, 4.179, 5.634], [3.65, 2.209, 5.357], [5.159, 9.27, 12.789], [7.632, 10.12, 23.426], [2.384, 3.109, 23.443], [7.592, 8.393, 19.316], [2.384, 10.113, 23.431], [4.828, 6.606, 23.492], [5.152, 6.207, 17.346], [6.257, 3.109, 21.952], [10.072, 3.112, 23.489], [7.632, 3.116, 23.42], [1.012, 10.114, 21.96], [10.073, 6.616, 23.483], [1.516, 1.691, 17.712], [8.967, 3.151, 19.624], [6.513, 10.131, 19.696], [3.782, 3.16, 19.649], [5.182, 2.91, 18.165], [7.826, 4.934, 19.367], [2.384, 6.616, 23.442], [4.828, 3.104, 23.487], [1.014, 3.115, 21.968], [2.706, 4.94, 19.262], [9.442, 1.32, 17.988], [10.397, 4.863, 21.674], [2.935, 1.282, 16.246], [2.42, 8.361, 21.48], [1.375, 10.283, 19.697], [3.938, 4.428, 17.478], [3.991, 1.002, 18.112], [7.669, 8.363, 21.475], [10.558, 6.476, 17.956], [10.395, 8.365, 21.668], [1.274, 6.46, 19.73], [2.423, 4.866, 21.487], [8.927, 8.364, 23.057], [3.676, 1.356, 23.065], [7.869, 1.369, 19.382], [6.578, 6.598, 19.861], [7.67, 4.871, 21.471], [2.538, 1.541, 19.444], [4.827, 10.106, 23.49], [10.252, 3.024, 16.093], [10.073, 10.114, 23.483], [8.923, 1.364, 23.054], [7.667, 1.364, 21.468], [4.608, 2.365, 15.933], [7.52, 8.478, 14.548], [10.396, 1.367, 21.67], [5.14, 1.357, 21.668], [3.865, 6.678, 15.884], [6.703, 5.991, 15.672], [5.146, 4.86, 21.677], [3.676, 8.356, 23.065], [6.449, 3.004, 19.853], [8.024, 7.491, 16.069], [8.924, 4.863, 23.057], [10.297, 10.046, 18.262], [6.258, 10.11, 21.957], [1.232, 3.159, 19.799], [6.837, 1.776, 17.648], [6.413, 7.872, 17.54], [2.42, 1.368, 21.48], [5.144, 8.357, 21.674], [9.217, 4.797, 17.792], [7.634, 6.615, 23.436], [9.074, 9.964, 19.757], [1.014, 6.614, 21.965], [6.263, 6.61, 21.962], [3.679, 4.857, 23.07], [10.425, 3.145, 18.161], [9.924, 6.84, 16.0], [1.344, 4.861, 17.666], [3.892, 6.543, 18.916], [7.79, 3.623, 15.782], [3.426, 5.128, 13.175], [2.956, 8.196, 11.696], [2.625, 8.316, 19.296], [8.991, 6.819, 19.168], [1.515, 8.546, 15.108], [0.969, 8.383, 17.662], [9.971, 2.331, 13.709], [8.663, 9.0, 17.441], [5.044, 1.381, 13.541], [5.228, 6.846, 13.742], [7.628, 8.301, 11.752], [3.564, 10.171, 15.411], [6.083, 10.229, 16.458], [6.437, 4.618, 17.897], [2.776, 4.643, 15.551]]}, "run_times": ["melt and quench of 2 cells with the learned potential PET-MAD, 64 runs (160 atoms): 2,040 to 4,809 s each on 4 vCPUs (AMD EPYC, Intel Xeon).", "r²SCAN relaxation, 128 runs (160 atoms): 93 to 1,182 s each on 16 vCPUs (AMD EPYC, Intel Xeon).", "HSE06 single point, 4 runs (160 atoms): 399 to 710 s each on 16 vCPUs (AMD EPYC, Intel Xeon)."]}